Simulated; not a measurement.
{"formula": "InGaO3", "space_group": "P6_3/mmc", "property": "lattice thermal conductivity", "of": {"temperature_K": 300}, "method": {"name": "the phonons' Boltzmann equation with three-phonon, four-phonon and isotope scattering, and wave-like tunnelling between branches, on forces from r²SCAN", "program": "The DFT code, phono3py 4.13 and FourPhonon 1.3, with our own scripts for the force constants", "known_error": "In our test of r²SCAN near 300 K on 44 crystals that are bonded in three dimensions, it lay typically 13% above single crystals' measured values and 50% above polycrystals', and one in ten was off by a factor of 2."}, "notes": ["The crystal is taken as perfectly ordered, and any mixing of its elements on one kind of site, as in a solid solution, would usually lower the conductivity, and greatly if their masses differ widely.", "The conductivity is a mean over directions, for the perfect lattice as it is at 0 K, whether or not that survives to this temperature.", "The force constants were fitted to the forces in 68 randomly displaced supercells, with Born charges found by perturbation theory with r²SCAN.", "The strongest bonds set the cubic forces' share, which says little of a loosely held atom.", "The carriers' medians are weighted by the heat that each mode carries, and that of the free path needn't be the product of the other two. These medians follow whichever modes still carry the heat, so more scattering can raise them.", "Branches are counted from the lowest at each wavevector.", "The phonons' mesh has 1,125 wavevectors, and a listed mode's share of the heat is that of all its equivalent wavevectors together. The modes nearest Γ also stand for the longer waves that the mesh misses, so their shares, and those of the lowest frequencies, depend on the mesh.", "Tunnelling between branches is in the conductivity, and is left out of the shares of the heat and of the medians. Tunnelling isn't calculated again for any figure in grains, with one isotope or without four-phonon scattering.", "The grains' walls are taken to scatter every phonon.", "Wavevectors q are in the reciprocal axes of the conventional cell.", "The remaining notes are on the crystal's structure and ground state.", "The gap of an oxide of Zn, Cd, In or tetravalent Sn in r²SCAN is often half the real one."], "values": {"conductivity_W_per_m_K": 23, "conductivity_by_axis_W_per_m_K": {"a": 24, "b": 24, "c": 22}, "isotopically_pure_conductivity_W_per_m_K": 23, "conductivity_in_100_nm_grains_W_per_m_K": 11, "lattice_thermal_diffusivity_mm2_per_s": 8.4, "isochoric_heat_capacity_MJ_per_m3_K": 2.77, "heat_carriers": {"median_free_path_nm": 110, "median_speed_km_per_s": 3.4, "median_lifetime_ps": 27, "percent_of_heat_capacity_that_carries_half_the_heat": 0.75}, "frequency_below_which_heat_is_carried_cm-1": {"50%": 65, "90%": 194}, "percent_of_heat_by_frequency_cm-1": {"0 to 25": 9, "25 to 50": 22, "50 to 75": 23, "75 to 100": 12, "100 to 125": 7, "125 to 150": 8, "150 to 175": 5, "175 to 200": 4, "200 to 225": 2, "225 to 250": 2, "over 250": 5}, "percent_of_heat_by_branch": {"1": 25, "2": 18, "3": 22, "4": 7, "5": 7, "6": 3, "7 to 30": 17}, "modes_that_carry_the_most_heat": [{"branch": 3, "at": "q = (1/15, 0, 0)", "equivalent_wavevectors": 6, "frequency_cm-1": 52, "speed_km_per_s": 6.6, "lifetime_ps": 100, "percent_of_heat": 7.4}, {"branch": 3, "at": "q = (1/15, 0, 1/5)", "equivalent_wavevectors": 12, "frequency_cm-1": 65, "speed_km_per_s": 6.6, "lifetime_ps": 48, "percent_of_heat": 5.5}, {"branch": 1, "at": "q = (1/15, 0, 0)", "equivalent_wavevectors": 6, "frequency_cm-1": 24, "speed_km_per_s": 3.1, "lifetime_ps": 330, "percent_of_heat": 5.2}, {"branch": 1, "at": "q = (1/15, 0, 1/5)", "equivalent_wavevectors": 12, "frequency_cm-1": 32, "speed_km_per_s": 3.4, "lifetime_ps": 150, "percent_of_heat": 4.8}, {"branch": 2, "at": "q = (1/15, 0, 0)", "equivalent_wavevectors": 6, "frequency_cm-1": 30, "speed_km_per_s": 3.6, "lifetime_ps": 150, "percent_of_heat": 3.3}, {"branch": 2, "at": "q = (1/15, 0, 1/5)", "equivalent_wavevectors": 12, "frequency_cm-1": 33, "speed_km_per_s": 3.4, "lifetime_ps": 100, "percent_of_heat": 3.1}, {"branch": 3, "at": "q = (0, 0, 1/5)", "equivalent_wavevectors": 2, "frequency_cm-1": 37, "speed_km_per_s": 6.6, "lifetime_ps": 130, "percent_of_heat": 2.3}, {"branch": 1, "at": "q = (0, 0, 1/5)", "equivalent_wavevectors": 2, "frequency_cm-1": 21, "speed_km_per_s": 3.8, "lifetime_ps": 350, "percent_of_heat": 2.0}], "heat_capacity_weighted_anharmonic_linewidth_percent_of_frequency": 1.6, "cubic_forces_at_classical_thermal_displacements_percent_of_harmonic": 16, "four_phonon_percent_of_heat_carrying_phonons_scattering": 4, "tunnelling_percent_of_conductivity": 1}, "structure": {"cell": {"a": 3.321, "c": 12.046}, "sites": [["In", "2a", 0, 0, 0], ["Ga", "2c", "1/3", "2/3", 0.25], ["O", "2b", 0, 0, 0.25], ["O", "4f", "1/3", "2/3", 0.0875]], "relaxed_in": "r²SCAN", "starting_structure": "a measured one from the Crystallography Open Database"}, "ground_state": {"method": "r²SCAN", "program": "dft", "energy_above_hull_meV_per_atom": 0, "magnetic_order": "none"}, "notes_on_the_results": {"notes": ["The conductivity would be 4% higher without four-phonon scattering, and 1% higher in the relaxation-time approximation.", "Our own correction for the longest sound waves, which phono3py's mesh samples poorly, gives 14% of the conductivity.", "A separate calculation of its harmonic spectrum, by frozen waves, found no imaginary mode at its own wavevectors."]}, "run_times": {"this_property": ["Drawing of randomly displaced supercells: 1 s on 4 vCPUs (AMD EPYC).", "r²SCAN single point, 70 runs: from 7 s (30 atoms, 9 k-points) to 40 s (50 atoms, 6 k-points) on 4 vCPUs, summing to 20 min.", "r²SCAN single point, 2 runs (50 atoms, 12 k-points): 9 to 12 s each on 16 vCPUs (AMD EPYC).", "r²SCAN DFPT permittivity and Born charges with their ground state (10 atoms, 192 k-points, 256-point k-mesh for the field's response in a reduced basis): 36 s on 16 vCPUs (AMD EPYC).", "phono3py and FourPhonon, phonon Boltzmann transport with three-phonon scattering and randomly sampled four-phonon processes, after a fit of force constants to given forces (10 atoms, 1,125 three-phonon q-points): 3.8 min on 16 vCPUs (Intel Xeon).", "Together these used 2.6 vCPU-hours."]}}